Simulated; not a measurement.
{"formula": "AuInSn", "space_group": "F-43m", "property": "Bader charges", "method": {"name": "r²SCAN, with Bader's analysis of the density", "program": "our DFT code", "known_error": "In our tests on over 100 crystals, our DFT code's and VASP's mean charges of an element differed by 0.01 e in the median, and by about 0.3 e at most, in perchlorates, where our DFT code's match a calculation with all the electrons."}, "notes": ["A Bader charge is not an oxidation state: in a salt it's usually smaller, and in an alloy it also counts how the atoms share the space.", "Our own script averages the atoms' charges, and gives any maximum of the density on a bond between two like atoms of a non-metal or metalloid to those atoms.", "Electrons between the atoms, as in an electride, count as an atom's unless the density has a maximum there.", "The values leave out spin–orbit coupling.", "The remaining notes are on the crystal's structure and ground state.", "r²SCAN puts grey tin, the reference for Sn, about 0.1 eV per atom too far below white tin, the metal (against the real difference in Mehl et al., arXiv:2010.07168). So a metal's formation energy can be about 0.1 eV too high for each Sn atom, as our fit to measured intermetallics also finds, with a wide scatter. That changes its energy above the hull only where elemental Sn is a competing phase."], "structure": {"cell": {"a": 6.639}, "sites": [["Au", "4a", 0, 0, 0], ["In", "4c", 0.25, 0.25, 0.25], ["Sn", "4d", 0.75, 0.75, 0.75]], "relaxed_in": "r²SCAN", "starting_structure": "a calculated one from the Alexandria database"}, "values": {"mean_charges_e": {"Au": -1.04, "In": 0.6, "Sn": 0.44}, "mean_basin_volumes_Å3": {"Au": 26.0, "In": 22.1, "Sn": 25.0}}, "ground_state": {"method": "r²SCAN", "program": "our DFT code", "energy_above_hull_meV_per_atom": 14, "magnetic_order": "none"}, "run_times": {"this_property": ["Our DFT code, r²SCAN single point with Bader charges (3 atoms, 14×14×14 k-mesh): 12 s on 4 vCPUs (AMD EPYC)."]}}